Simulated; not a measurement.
{"formula": "CrSn3(PO4)6", "space_group": "R3", "property": "effective masses", "method": {"name": "r²SCAN without spin–orbit coupling or phonons, as the bare bands' conductivity masses, averaged over each edge's carriers at 300 K", "program": "The DFT code and BoltzTraP2 26.3.1"}, "notes": ["A carrier's mass is the harmonic mean over directions.", "The distance to the next band is the least at one k-point, among the states within 0.1 eV of the edge.", "A density-of-states mass gives the effective density of states at 300 K, and can lie under the conductivity mass where a band isn't parabolic.", "Coordinates of k are in the reciprocal axes of the conventional cell."], "caution": "Some of these results are doubtful; see the notes after them.", "values": {"electron_mass_mₑ": 42, "electron_masses_by_direction_mₑ": {"in the ab plane": 42, "along c": 41}, "electron_density_of_states_mass_mₑ": 20, "effective_density_of_conduction_states_at_300_K_per_cm3": 2.3e+21, "conduction_bottom_at": "zone-boundary point k = (0, 0, 1.5)", "distance_to_the_next_conduction_band_eV": 0.01, "hole_mass_mₑ": 8.2, "hole_masses_by_direction_mₑ": {"in the ab plane": 16, "along c": 4.1}, "hole_density_of_states_mass_mₑ": 15, "effective_density_of_valence_states_at_300_K_per_cm3": 1.4e+21, "valence_top_at": "near k = (0.17, 0.03, 0.44)", "distance_to_the_next_valence_band_eV": 0.0}, "structure": {"cell": {"a": 8.418, "c": 22.153}, "sites": [["Cr", "3a", 0, 0, -0.0006], ["Sn", "3a", 0, 0, 0.2117], ["Sn", "3a", 0, 0, 0.5007], ["Sn", "3a", 0, 0, 0.7176], ["P", "9b", 0.003, 0.2835, 0.1067], ["P", "9b", 0.0132, 0.7215, 0.6074], ["O", "9b", 0.0602, 0.84, 0.2636], ["O", "9b", 0.0002, 0.179, 0.0477], ["O", "9b", -0.033, 0.1807, 0.7663], ["O", "9b", 0.0841, 0.8565, 0.5549], ["O", "9b", 0.1323, 0.6568, 0.333], ["O", "9b", 0.1865, 0.446, 0.8251], ["O", "9b", 0.2012, 0.4357, 0.1162], ["O", "9b", 0.1571, 0.6579, 0.618]], "relaxed_in": "r²SCAN", "starting_structure": "a calculated one from the Materials Project"}, "ground_state": {"method": "r²SCAN", "program": "dft", "energy_above_hull_meV_per_atom": 68, "magnetic_order": "none"}, "notes_on_the_results": {"notes": ["The conduction band comes within 0.02 eV of its bottom at a point near k = (0, 0, 0.41) too.", "The valence band comes within 0.02 eV of its top at a point near k = (0, 0, 0.41) too.", "The gap of these bands, 0.91 eV, is well under HSE06's with spin–orbit coupling, 1.63, but HSE06 can overstate the gaps of such compounds, so either may be the nearer.", "The remaining notes are on the crystal's structure and ground state.", "The crystal's relaxation moved far from the starting structure.", "At its size, the gap in r²SCAN is typically 20 to 40% too narrow, by our tests, and can be under half the real one."], "on_the_method": {"known_error": "We have no test on bands as narrow as its electrons' and holes', whose masses depend strongly on the functional, and whose real carriers often hop as small polarons."}}, "run_times": {"this_property": ["r²SCAN single point with band energies, 7 runs (34 atoms, 4×4×4 k-mesh): from 16 s (bands at 2 k-points) to 3.0 min (bands at 320 k-points) on 16 vCPUs (Intel Xeon), summing to 9.5 min.", "BoltzTraP2, band interpolation and Boltzmann transport (34 atoms, 11 bands, 368 irreducible k-points): 11 s on 4 vCPUs (AMD EPYC).", "Together these used 2.5 vCPU-hours."]}}